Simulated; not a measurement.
{"formula": "MnTi3S8", "space_group": "R-3m", "property": "altermagnetism and spin splitting", "method": {"name": "r²SCAN+rVV10", "program": "our DFT code", "known_error": "Its classing of a given order agreed with a second analysis for all 137 antiferromagnets in our tests, so it is as sure as the calculated order and structure."}, "notes": ["These values belong to the calculated collinear order, which may well not be the real one, and another order would have others.", "The remaining notes are on the crystal's structure and ground state.", "r²SCAN+rVV10 can give a metal moments that are too large, or that the real one lacks, and can choose the wrong order."], "caution": "The crystal's structure or ground state is in some doubt; see the notes after the results.", "structure": {"cell": {"a": 6.766, "c": 17.744}, "sites": [["Mn", "3a", 0, 0, 0], ["Ti", "9e", 0.5, 0, 0], ["S", "6c", 0, 0, 0.2539], ["S", "18h", 0.1624, 0.8376, 0.0785]], "relaxed_in": "r²SCAN+rVV10", "starting_structure": "a calculated one from the Alexandria database"}, "values": {"is_altermagnet": false, "largest_spin_moment_within_a_sphere_μB": 2.92}, "ground_state": {"method": "r²SCAN+rVV10", "program": "our DFT code", "energy_above_hull_meV_per_atom": 29, "magnetic_order": "antiferromagnetic"}, "repeats": [{"of": "an analysis of altermagnetism", "report": ["VASP calculated it again in r²SCAN+rVV10, from its magnetic order and with no atom moved. The largest moment in an atom's sphere is 2.93 μB, where it was 2.92.", "Spin symmetry: it isn't an altermagnet, since a translation takes one spin's atoms to the other's, which makes the two spins' bands the same at every k-point. None of the orders that the ground state searched is one.", "VASP made no search of its own for magnetic orders."], "run_times": {"this_calculation": ["VASP, r²SCAN+rVV10 single point, 2 runs (24 atoms, spin-polarised): 6.7 min (12 k-points, light settings) and 18 min (96 k-points) on 16 vCPUs (AMD EPYC)."]}}], "notes_on_the_results": {"notes": ["In the calculated order, spins are opposed in 2/3 of the Mn–Mn pairs at 6.77 Å and in 2/3 at 7.09 Å. The real crystal's pattern can be another.", "It isn't an altermagnet, since a translation takes one spin's atoms to the other's, which makes the two spins' bands the same at every k-point. None of the orders that were searched is one.", "The remaining notes are on the crystal's structure and ground state.", "The crystal's relaxation began in space group C2/m with 12 atoms in the primitive cell, and ended within 0.03 Å of the higher symmetry of space group R-3m.", "A non-collinear magnetic order, of which none was calculated, is likely to be lower.", "The ground state's bands, in r²SCAN+rVV10, touch or overlap only slightly, and that functional can close a real gap."]}}